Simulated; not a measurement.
{"formula": "OsAs2", "space_group": "Pnnm", "property": "the gap in a hybrid that is tuned to an exact condition in this crystal", "method": {"name": "an optimally tuned hybrid, starting from the crystal as relaxed in r²SCAN", "program": "Our DFT code; Quantum ESPRESSO 7.5 and the patched development version 8.0dev_s227 for the tuning; Wannier90 4.0.3", "run_in": "an optimally tuned hybrid with spin–orbit coupling", "in_general": "It is a PBE-based variant of Wing et al.'s hybrid (arXiv:2012.03278). Exact exchange has a share 1/ε∞ at long range. At short range it is tuned until removing an electron from a valence Wannier function costs its level's depth. Elements beyond Ni bring spin–orbit coupling. On 16 simple solids' measured cells, ours missed measured gaps by 0.13 eV on average, 0.4 at worst, allowing for omitted zero-point motion. Quantum ESPRESSO gives the energies, Wannier90 the function, pydefect the images' term and our DFT code the bands. Our own scripts find the share and the function's level and spread, and take spin–orbit coupling and off-mesh edges from a simpler hybrid.", "caveats": ["With r²SCAN's permittivity in place of a hybrid's, this version's gaps lay 0.1 eV under the published method's on average in 16 solids, and 0.3 eV under at most."]}, "notes": ["The crystal as relaxed in r²SCAN was calculated, with no atom moved, in a hybrid based on PBE whose share of exact exchange changes smoothly with the distance between electrons, from one value to another, and is half-way at 1.3 Å. That distance, set by a range parameter of 0.2 per bohr, is held fixed. Quantum ESPRESSO and Wannier90 tuned the share, and our DFT code gave the bands.", "None of the solids behind this hybrid's stated error has an element beyond Ba, so its error here may be larger."], "caution": "Some of these results are doubtful; see the notes after them.", "structure": {"cell": {"a": 5.42, "b": 6.208, "c": 3.041}, "sites": [["Os", "2a", 0, 0, 0], ["As", "4g", 0.171, 0.3664, 0]], "relaxed_in": "r²SCAN", "starting_structure": "a measured one from the Crystallography Open Database"}, "values": {"band_gap_by_the_optimally_tuned_hybrid_in_eV": 0.9, "excess_of_the_least_direct_gap_over_the_band_gap_by_the_optimally_tuned_hybrid_in_eV": 0.23, "tuned_share_of_exact_exchange_at_short_range_in_%": 6.9, "spread_of_the_Wannier_function_that_it's_tuned_on_in_Å²": 2.58}, "notes_on_the_results": {"notes": ["At long range the share is 5.6%, the inverse of the electronic permittivity, which by perturbation theory in r²SCAN is 17.9, the mean of the principal values 15.1, 17.7 and 20.9.", "The share at short range was tuned on a Wannier function of the topmost isolated valence bands (7 per formula unit). Of the functions nearest to Os, which make up 58% of the levels near the valence top, it had the highest mean level in a first trial. Its centre is at Os, and its spread is 2.58 Å². The functions nearest to As make up 42%, and tuning on one of them could move the gap by a few tenths of an eV or more.", "In exact theory, taking an electron out of the highest filled level costs just that level's depth. A solid's bands are too spread out to show whether a hybrid obeys this, so it is asked of the function. In a cell of 48 atoms, with 0.13 eV added for the hole's periodic images, taking the electron out cost 0.10 eV more than the depth at a share of 3%, and 0.40 eV less than the depth at a share of 22%. A straight line through those gives the tuned share, 6.9%. An error of a tenth in the images' term would move that by 0.5 points.", "Band gap in the tuned hybrid, with spin–orbit coupling: 0.90 eV, indirect, from a point near k = (0, 0.39, 0.17) to a point near k = (0, 0, 0.21). The least direct gap is 1.14 eV, at a point near k = (0.01, 0.25, 0.22). Without the coupling the band gap is 0.94 eV. Here k is in the reciprocal axes of the conventional cell."]}, "run_times": {"this_calculation": ["Our DFT code, r²SCAN DFPT permittivity and Born charges with their ground state (6 atoms, 224 k-points, further k-points of its own for the field's response): 44 s on 16 vCPUs (Intel Xeon).", "pydefect, image-charge correction: 2 s on 4 vCPUs (Intel Xeon).", "Our DFT code, PBE-based global hybrid single point (6 atoms, 180 k-points): 41 s on 16 vCPUs (AMD EPYC).", "Our DFT code, PBE-based global hybrid single point with band energies (6 atoms, 180 k-points, bands at 9 k-points): 51 s on 16 vCPUs (AMD EPYC).", "Our DFT code, range-separated hybrid single point (6 atoms, 180 k-points): 24 s on 16 vCPUs (AMD EPYC).", "Our DFT code, r²SCAN+SOC single point with band energies (6 atoms, 108 k-points, with a search for the band edges over many further k-points): 5 s on 16 vCPUs (AMD EPYC).", "Our DFT code, PBE-based global hybrid+SOC single point (6 atoms, 180 k-points): 5.0 min on 16 vCPUs (AMD EPYC).", "Our DFT code, PBE-based global hybrid+SOC single point with band energies, 2 runs (6 atoms, 180 k-points): 2.4 min (bands at 1 k-point) and 4.4 min (bands at 5 k-points) on 16 vCPUs (AMD EPYC)."]}}